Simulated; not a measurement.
{"reaction": "SiF3(OSiMe3) → SiF3 + OSiMe3", "what": "Loss of OSiMe3 from trifluoro(trimethylsiloxy)silane as a radical, in the gas", "ligands": {"OSiMe3": "trimethylsiloxo"}, "about": "Each species is calculated as one uncharged molecule in vacuum, in its lowest form found, whatever its form in a real solid, liquid or vapour. Molecules are chosen to fill series, and some have never been made.", "series": ["Loss of X from SiF3X as a radical, in the gas", "Loss of OSiMe3 from Si(OSiMe3)Z3 as a radical, in the gas"], "method": {"program": "The DFT code, in Gaussian basis sets, with all electrons and scalar relativity (X2C).", "structures": "Shapes, conformers and spins were searched with the learned potential OrbMol-v2. The lowest few of each spin were then relaxed in PBE0-D3(BJ), which also gave the harmonic vibrations. That used x2c-TZVPPall on C and H, and the energies' basis on other atoms.", "energies": "Single points on those structures, each with a search for lower electronic states, in x2c-TZVPPall (quadruple zeta from K on) with added diffuse functions, and with no counterpoise correction. Open shells are unrestricted, and so is a singlet where that lowers it. Each species has the spin that is lowest in ωB97M-V, which is the main method. ωB97M(2) is a double hybrid.", "CCSD(T)": "On restricted Hartree–Fock orbitals, in x2c-TZVPPall, plus MP2's change on going to x2c-QZVPPall with added diffuse functions. Hf to Hg instead have cc-pwCVTZ-PP and cc-pwCVQZ-PP, with core potentials. The valence is correlated, with any shells just under it, and the rest is frozen. It isn't extrapolated to a complete basis.", "thermal_terms": "An ideal gas at 1 bar, of rigid rotors with PBE0-D3(BJ)'s unscaled harmonic vibrations. The entropy of modes under about 100 cm⁻¹ is damped by Grimme's formula. Only one conformer counts, so entropies and free energies of floppy molecules are rough. All the methods share these terms, and the spin–orbit shift.", "charges_and_bond_orders": "Intrinsic charges and spin populations come from the DFT code's own form of intrinsic atomic orbitals, and bond orders are Wiberg–Mayer indices in similar orbitals.", "spin_orbit_coupling": "Only degenerate radicals' first-order lowering is counted, from their PBE0 orbitals, or for a free atom from the DFT code's built-in PBE atom."}, "check_against_measurements": "This reaction counts as unchecked, as the check had too few cases like it. On 36 measured main-group bond enthalpies (nearly all to H, halogens or alkyls, and none of them to Ga or In), ωB97M-V is off by a mean of 10 kJ/mol (3.1%), and passes the marks that were set beforehand.", "check_of_the_search": "Of 139 random reactions that were searched again, with 2.5 times the effort and other random starts, 0 of 263 species and 2 of 32 saddles came out over 4 kJ/mol lower. The largest fall in a barrier was 41 kJ/mol (13%). The reaction enthalpies moved by a mean of 0.1 kJ/mol (0.04%). That leaves out 1 whose repeat hadn't ended.", "products_less_reactants": {"enthalpy_at_298_K_kJ_per_mol": {"ωB97M-V": 610.3, "PBE0-D3(BJ)": 582.2, "r²SCAN-D4": 576.4, "ωB97M(2)": 608.5, "CCSD(T)": 617.8}, "agreement": "The 5 values agree on its sign. They span 41 kJ/mol, or 7% of ωB97M-V's.", "its_parts_kJ_per_mol": {"ωB97M-V electronic energy": 622.1, "spin–orbit shift": -0.7, "PBE0-D3(BJ) zero-point energy": -12.7, "heating to 298 K": 1.6}, "PBE0-D3(BJ)_entropy_at_298_K_J_per_mol_K": 174, "ωB97M-V_Gibbs_energy_at_1_bar_kJ_per_mol": {"298 K": 558, "500 K": 521, "700 K": 483}, "D3(BJ)_dispersion's_part_of_PBE0's_value_kJ_per_mol": 10.2}, "the_broken_bond_in_PBE0-D3(BJ)": {"ligand": "OSiMe3", "distances_Å": {"Si–O": 1.58}, "bond_order": 0.86, "relaxed_force_constant_N_per_m": 608, "ligand's_intrinsic_charge_e": -0.41, "ligand's_Bader_charge_e": -0.79, "electronic_energy_to_part_the_unrelaxed_fragments_kJ_per_mol": 597, "their_relaxation_afterwards_kJ_per_mol": {"the rest": -1, "the ligand": -3}}, "ceilings_on_the_rate": {"method": "A rough ceiling, as no path was searched: the equilibrium constant, times the rate at which the two products would rejoin if every collision of hard spheres 5 Å across did so, and at most kT/h. A barrier to rejoining, a change of spin or the need to line up makes the real rate lower, perhaps by powers of ten. It's the forward rate alone, in the high-pressure limit, so a small molecule at a reactor's pressure can be far slower, and a surface far faster. The rates aren't checked against measurements, and an error of 10 kJ/mol changes one 8-fold at 300 °C. The methods share their entropies, whose error can be tenfold too, and isn't in the spread.", "200 °C": {"log10_of_the_rate_per_s": {"ωB97M-V": -48.3, "PBE0-D3(BJ)": -45.2, "r²SCAN-D4": -44.5, "ωB97M(2)": -48.1, "CCSD(T)": -49.1}, "spread_across_methods_in_powers_of_ten": 4.6, "in_ωB97M-V": {"set_by": "the products' parting", "ΔH_kJ_per_mol": 609, "log10_of_the_prefactor_of_exp(−ΔH/RT)_per_s": 19.0}}, "300 °C": {"log10_of_the_rate_per_s": {"ωB97M-V": -36.5, "PBE0-D3(BJ)": -33.9, "r²SCAN-D4": -33.4, "ωB97M(2)": -36.3, "CCSD(T)": -37.2}, "spread_across_methods_in_powers_of_ten": 3.8, "in_ωB97M-V": {"set_by": "the products' parting", "ΔH_kJ_per_mol": 608, "log10_of_the_prefactor_of_exp(−ΔH/RT)_per_s": 19.0}}, "400 °C": {"log10_of_the_rate_per_s": {"ωB97M-V": -28.2, "PBE0-D3(BJ)": -26.0, "r²SCAN-D4": -25.5, "ωB97M(2)": -28.0, "CCSD(T)": -28.8}, "spread_across_methods_in_powers_of_ten": 3.2, "in_ωB97M-V": {"set_by": "the products' parting", "ΔH_kJ_per_mol": 607, "log10_of_the_prefactor_of_exp(−ΔH/RT)_per_s": 18.9}}}, "species": [{"species": "SiF3(OSiMe3)", "name": "trifluoro(trimethylsiloxy)silane", "formula": "C3H9F3OSi2", "spin": "singlet", "starts_relaxed": {"by the learned potential": 24, "by DFT, until clearly higher": 3}, "in_PBE0-D3(BJ)": {"bonds_to_the_centre": [{"ligand": "F", "count": 3, "distances_Å": {"Si–F": 1.574}, "bond_order": 0.68, "relaxed_force_constant_N_per_m": 580, "ligand's_intrinsic_charge_e": -0.55}, {"ligand": "OSiMe3", "count": 1, "distances_Å": {"Si–O": 1.58}, "bond_order": 0.86, "relaxed_force_constant_N_per_m": 608, "ligand's_intrinsic_charge_e": -0.41}], "angles_degrees": {"F–Si–F": [107, 108], "F–Si–O": [110, 112]}, "centre's_charge_e": {"intrinsic": 2.07, "Bader": 3.33}, "dipole_moment_D": 3.05, "highest_filled_level_eV": -8.71, "orbital_gap_eV": 8.27, "zero_point_energy_kJ_per_mol": 330.2, "entropy_at_298_K_J_per_mol_K": 476, "strongest_harmonic_infrared_bands_[cm⁻¹,km/mol]": [[867, 202], [979, 204], [991, 214], [1161, 683], [1282, 131]], "atoms_Å": "Si 0.000 0.000 0.000; F -1.211 -0.719 0.704; F 0.735 -1.085 -0.873; F -0.591 1.078 -0.976; C 2.032 -1.362 2.749; Si 2.133 0.420 2.221; C 1.730 1.577 3.617; C 3.782 0.811 1.456; O 0.973 0.675 1.046; H 2.232 -2.034 1.912; H 1.042 -1.600 3.147; H 2.765 -1.577 3.530; H 0.744 1.360 4.034; H 1.732 2.615 3.276; H 2.463 1.486 4.422; H 4.587 0.685 2.184; H 3.812 1.842 1.097; H 3.987 0.152 0.610"}}, {"species": "SiF3", "name": "silicon trifluoride", "formula": "F3Si", "spin": "doublet", "⟨S²⟩_in_ωB97M-V": 0.751, "starts_relaxed": {"by the learned potential": 16, "by DFT, until clearly higher": 3}, "in_PBE0-D3(BJ)": {"bonds_to_the_centre": [{"ligand": "F", "count": 3, "distances_Å": {"Si–F": 1.581}, "bond_order": 0.73, "relaxed_force_constant_N_per_m": 555, "ligand's_intrinsic_charge_e": -0.54}], "angles_degrees": {"F–Si–F": [108]}, "centre's_charge_e": {"intrinsic": 1.63, "Bader": 2.55}, "centre's_intrinsic_spin_population": 0.83, "dipole_moment_D": 1.11, "highest_filled_level_eV": -7.92, "orbital_gap_eV": 4.48, "zero_point_energy_kJ_per_mol": 22.1, "entropy_at_298_K_J_per_mol_K": 283, "strongest_harmonic_infrared_bands_[cm⁻¹,km/mol]": [[282, 20], [399, 58], [826, 75], [954, 371]], "atoms_Å": "Si 0.000 0.000 0.000; F -1.015 0.765 0.940; F -0.079 0.652 -1.438; F 1.459 0.234 0.562"}}, {"species": "OSiMe3", "name": "trimethylsiloxyl radical", "formula": "C3H9OSi", "smiles": "C[Si](C)(C)[O]", "spin": "doublet", "⟨S²⟩_in_ωB97M-V": 0.754}], "run_times": ["search over shapes, conformers and spins, with the learned potential OrbMol-v2, 3 runs (4 to 18 atoms): 21 to 49 s each on 4 vCPUs (AMD EPYC).", "PBE0-D3(BJ) relaxations and vibrations, in the DFT code (18 atoms): 167 s on 8 vCPUs (AMD EPYC).", "single points in four functionals, with PBE0's charges and bond orders, in the DFT code (18 atoms): 93 s on 8 vCPUs (AMD EPYC).", "PBE0-D3(BJ) relaxations and vibrations, in the DFT code, 2 runs (4 to 14 atoms): 34 to 65 s each on 4 vCPUs (AMD EPYC).", "single points in four functionals, with PBE0's charges and bond orders, in the DFT code, 2 runs (4 to 14 atoms): 13 to 90 s each on 4 vCPUs (AMD EPYC).", "CCSD(T) in a triple-zeta basis, and MP2 in a quadruple-zeta one, in the DFT code, 2 runs (14 to 18 atoms): 172 to 413 s each on 16 vCPUs (AMD EPYC).", "CCSD(T) in a triple-zeta basis, and MP2 in a quadruple-zeta one, in the DFT code (4 atoms): 16 s on 4 vCPUs (AMD EPYC).", "PBE0-D3(BJ) single points of the two unrelaxed fragments, in the DFT code (14 atoms): 17 s on 4 vCPUs (AMD EPYC)."]}